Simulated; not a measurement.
{"formula": "Y2Rh2Cu15", "space_group": "R-3m", "property": "optical response and colour of a metal", "method": {"name": "r²SCAN", "program": "dft", "known_error": "In our tests on 21 metals, its reflectance near 633 nm missed the measured one by 4 percentage points in the median, but by 19 to 28 in copper, TiN and AuAl₂, and in an earlier test by 38 in VN."}, "notes": ["The spectrum is that of independent particles, without local fields or spin–orbit coupling. The free electrons' damping isn't calculated, but taken as 0.1 eV. The transitions between bands are smeared by 0.1 eV, and their lifetimes, which would smooth peaks and dips, are left out.", "A reflectance is a flat surface's at normal incidence, and the colour is that of its mirror reflection in daylight. They and ε are means over polarisations. The film is free-standing and has that mean ε, and the sunlight is AM1.5G. The sphere is far smaller than the wavelength, and a value for a range is a mean over photon energy.", "r²SCAN puts the filled d bands of Cu too high, so any transitions from them begin too low, in a true metal by some tenths of an eV.", "The lowest plasmon is taken as the first energy at which ε₁ rises through zero with an ε₂ under 2, or under 5 if that zero is sharp. The strongest peak of energy loss can lie far higher. Over 8 eV ε₁ often grazes zero, so the plasmon can be many eV wide, and another zero could have counted. Its energy hasn't been tested against measurement."], "values": {"unscreened_plasma_energy_of_free_electrons_eV": 3.69, "least_unscreened_plasma_energy_over_polarisations_eV": 3.53, "polarisation_of_plasmon_and_onset": "along c", "lowest_plasmon_eV": 11.58, "interband_onset_eV": null, "reflectance_percent": {"450 nm": 62, "550 nm": 64, "633 nm": 67, "650 nm": 68}, "permittivity_at_633_nm": {"ε1": -12, "ε2": 21}, "interband_ε2": {"0.5 eV": 143, "0.75 eV": 67, "1 eV": 44, "1.25 eV": 38, "1.5 eV": 29, "2 eV": 20, "3 eV": 11, "5 eV": 4.9}, "plasmonic_quality_−ε1/ε2_at_633_nm": 0.58, "colour_CIELAB": {"L*": 84, "a*": 1, "b*": 2, "C*": 2}, "sunlight_absorbed_by_an_opaque_piece_percent": 31, "daylight_through_a_10_nm_film_percent": 23, "width_of_hyperbolic_range_eV": 0.0, "absorption_of_a_small_sphere_in_water_um2_per_um3": {"400 to 700 nm": 16, "700 to 1350 nm": 3.8}, "mean_interband_ε2_from_800_to_2500_nm": 56}, "structure": {"cell": {"a": 8.529, "c": 12.261}, "sites": [["Y", "6c", 0, 0, 0.3345], ["Rh", "6c", 0, 0, 0.1053], ["Cu", "9d", 0.5, 0, 0.5], ["Cu", "18f", 0.2923, 0, 0], ["Cu", "18h", 0.1651, 0.8349, 0.4842]], "relaxed_in": "r²SCAN", "starting_structure": "a calculated one from the Alexandria database"}, "ground_state": {"method": "r²SCAN", "program": "dft", "energy_above_hull_meV_per_atom": 37, "magnetic_order": "none"}, "notes_on_the_results": {"notes": ["The free electrons' plasma energy is 3.69 eV (3.5 across c and 4.0 along c). The plasmon is given for light polarised along c, where the crystal conducts best. That polarisation's ε₁ first rises through zero at 8.30 eV, but with an ε₂ of 2.2 that is too damped to count as a plasmon. With such a loss a zero counts only if its width is under a fifth of its energy, and this one's width is 2.67 eV. The lowest zero that is sharp, or has little loss, is the plasmon at 11.58 eV.", "For light polarised along c, the ε₂ of the transitions between bands is already over 1 at 0.3 eV, the lowest energy that is looked at, so no onset is given. A clear window, in which it stays under 1 just above the plasmon, is looked for only where the plasmon lies under 5 eV.", "At 633 nm, depending on the polarisation, it reflects 68% across c and 66% along c, a contrast of 3 points by the unrounded values.", "The absorption of a small sphere of it in water has no strong, clear peak between 0.5 and 5 eV, but rises to 99 μm² per μm³ by 5 eV. The sphere's plasmon needs ε₁ near −3.5 and a small ε₂."]}, "run_times": {"this_property": ["r²SCAN single point with independent-particle optics (19 atoms, 256 k-points, 273 bands, k·p interpolation between the k-points): 10 min on 4 vCPUs (Intel Xeon)."]}}